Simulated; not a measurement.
{"formula": "MnInGaF6", "space_group": "P312", "property": "phonon spectrum", "method": {"name": "harmonic phonons by finite displacements in r²SCAN+U", "program": "The DFT code for the forces and phonopy 4.13 for the interpolation, with our own scripts for the force constants and sums", "known_error": "In our tests of r²SCAN on magnetic insulators, mostly with a U, the highest optical frequency at Γ, without any longitudinal shift, was typically 1% from the measured one and at worst 35% (17 crystals), and the entropy, which lacks the spins' part, up to 22% too low (4)."}, "notes": ["The force constants are from frozen waves at 4 distinct wavevectors, on a superlattice that is at least 10 Å across.", "The LO–TO splitting is from Born charges and ε∞ found by perturbation theory with PBEsol+U, on the crystal as relaxed in PBEsol+U, with a U of 3.9 eV on Mn, so the longitudinal modes and the highest frequency are less sure than the rest.", "The sums over the modes are given whether or not the crystal survives to each temperature, and leave out anharmonicity, thermal expansion and the spins' part.", "An instability between the calculated wavevectors could be missed, as could a weak one to a uniform strain.", "The Debye temperature is that of a Debye spectrum with the same mean frequency, and can lie far from the usual one, which rests on the sound waves.", "The dispersion's lines are in the reciprocal axes of the conventional cell, and run from Γ up to the wave that doubles the primitive cell. A point with * is interpolated, which is least sure for the lowest branches, and can make a real mode imaginary. At ζ = 0 the longitudinal modes have their shift for that direction.", "The remaining notes are on the crystal's structure and ground state.", "In our tests on five chlorides and bromides, the gap in r²SCAN with a U was up to 1.5 eV too narrow. We have tested no fluoride, whose gap may be several eV too narrow.", "r²SCAN+U can choose the wrong magnetic order, or give one to a crystal that really has none."], "caution": "The crystal's structure or ground state is in some doubt; see the notes after the results.", "structure": {"cell": {"a": 5.434, "c": 5.819}, "sites": [["Mn", "1a", 0, 0, 0], ["In", "1d", "1/3", "2/3", 0.5], ["Ga", "1e", "2/3", "1/3", 0], ["F", "6l", 0.3639, 0.0594, 0.8158]], "relaxed_in": "r²SCAN+U (U = 1.7 eV on Mn)", "starting_structure": "a calculated one from the Alexandria database"}, "values": {"has_imaginary_modes": false, "highest_frequency_cm-1": 515, "optical_frequencies_at_gamma_cm-1": [53, 53, 54, 93, 109, 109, 153, 177, 197, 197, 245, 245, 273, 273, 333, 333, 346, 352, 352, 404, 443, 469, 469, 508], "frequencies_at_zone_boundary_cm-1": {"M": [23, 36, 45, 55, 65, 69, 111, 119, 146, 149, 162, 184, 194, 226, 246, 296, 309, 320, 338, 360, 361, 385, 410, 439, 463, 501, 512], "L": [28, 34, 44, 48, 55, 74, 108, 130, 136, 149, 150, 181, 197, 224, 251, 289, 313, 321, 339, 348, 375, 379, 408, 441, 476, 477, 510], "A": [36, 36, 44, 44, 60, 93, 103, 108, 108, 166, 169, 199, 199, 251, 251, 275, 275, 342, 342, 352, 352, 381, 403, 461, 461, 507, 508]}, "dispersion_cm-1": {"(ζ, 0, 0)": {"ζ = 0": [0, 0, 0, 53, 54, 73, 93, 109, 110, 153, 177, 197, 206, 245, 254, 273, 282, 333, 333, 346, 352, 404, 408, 443, 469, 508, 508], "ζ = 1/4*": [16, 31, 48, 56, 57, 86, 89, 106, 115, 151, 169, 199, 211, 230, 241, 291, 291, 332, 339, 342, 357, 399, 408, 440, 466, 504, 511], "ζ = 1/2": [23, 36, 45, 55, 65, 69, 111, 119, 146, 149, 162, 184, 194, 226, 246, 296, 309, 320, 338, 360, 361, 385, 410, 439, 463, 501, 512]}, "(ζ, ζ, 0)": {"ζ = 0": [0, 0, 0, 53, 54, 73, 93, 109, 110, 153, 177, 197, 206, 245, 254, 273, 282, 333, 333, 346, 352, 404, 408, 443, 469, 508, 508], "ζ = 1/3*": [45, 46, 47, 54, 64, 72, 109, 119, 136, 150, 157, 201, 201, 226, 228, 305, 306, 315, 350, 357, 359, 379, 411, 439, 482, 484, 512], "ζ = 1/2": [23, 36, 45, 55, 65, 69, 111, 119, 146, 149, 162, 184, 194, 226, 246, 296, 309, 320, 338, 360, 361, 385, 410, 439, 463, 501, 512]}, "(0, 0, ζ)": {"ζ = 0": [0, 0, 0, 53, 53, 87, 108, 109, 109, 160, 177, 197, 197, 245, 245, 273, 273, 333, 333, 352, 352, 379, 404, 469, 469, 501, 508], "ζ = 1/4*": [21, 23, 41, 51, 51, 92, 104, 108, 109, 162, 175, 198, 199, 246, 249, 272, 276, 336, 337, 350, 354, 380, 403, 463, 467, 504, 508], "ζ = 1/2": [36, 36, 44, 44, 60, 93, 103, 108, 108, 166, 169, 199, 199, 251, 251, 275, 275, 342, 342, 352, 352, 381, 403, 461, 461, 507, 508]}}, "density_of_states": {"bin_width_cm-1": 40, "percent_of_modes": [6, 15, 9, 9, 6, 8, 3, 7, 12, 6, 5, 7, 7]}, "mean_frequency_cm-1": 241, "mean_frequency_by_element_cm-1": {"Mn": 197, "In": 52, "Ga": 248, "F": 279}, "debye_temperature_of_the_mean_frequency_K": 462, "widest_gap_cm-1": 20, "branch_groups": [{"branches": 13, "range_cm-1": [0, 215], "kinetic_energy_percent": {"F": 53, "In": 23, "Mn": 14, "Ga": 10}}, {"branches": 2, "range_cm-1": [224, 254], "kinetic_energy_percent": {"F": 65, "Mn": 18, "Ga": 16}}, {"branches": 8, "range_cm-1": [272, 415], "kinetic_energy_percent": {"F": 83}}, {"branches": 4, "range_cm-1": [435, 515], "kinetic_energy_percent": {"F": 79, "Ga": 19}}], "zero_point_energy_meV_per_atom": 44.8, "vibrational_free_energy_meV_per_atom": {"50 K": 44, "100 K": 40, "200 K": 22, "298 K": -4, "600 K": -126, "1000 K": -346}, "vibrational_entropy_J_per_K_mol_atoms": {"50 K": 4.9, "100 K": 11.2, "200 K": 22.0, "298 K": 30.1, "600 K": 46.2, "1000 K": 58.6}, "isochoric_heat_capacity_J_per_K_mol_atoms": {"50 K": 6.6, "100 K": 12.0, "200 K": 18.8, "298 K": 21.6, "600 K": 24.0, "1000 K": 24.6}, "isochoric_specific_heat_at_298_K_J_per_g_K": 0.551, "mean_on_site_force_constant_N_per_m": {"Mn": 167, "In": 24, "Ga": 360, "F": 109}, "rms_displacement_along_one_axis_at_298_K_Å": {"Mn": 0.146, "In": 0.187, "Ga": 0.137, "F": 0.174}, "rms_displacement_along_one_axis_at_0_K_Å": {"Mn": 0.052, "In": 0.057, "Ga": 0.046, "F": 0.072}, "rms_displacement_by_axis_at_298_K_Å": {"Mn": {"c": 0.182, "perpendicular to c": 0.124}, "In": {"c": 0.19, "perpendicular to c": 0.186}, "Ga": {"c": 0.165, "perpendicular to c": 0.121}, "F": {"c": 0.193, "perpendicular to c": 0.163}}}, "ground_state": {"method": "r²SCAN+U", "program": "dft", "energy_above_hull_meV_per_atom": 32, "magnetic_order": "ferromagnetic", "kind_of_order_is_decided_in_this_method": false}, "notes_on_the_results": {"notes": ["The optical frequencies at Γ are without the shift of the longitudinal modes, which takes none above the highest.", "The zone's boundary is listed only where a wave doubles the cell. The softest mode there has 48% of its kinetic energy on F, 22% on In, 15% on Mn and 15% on Ga. F moves furthest.", "The forces are those of its calculated ferromagnetic order at 0 K.", "The remaining notes are on the crystal's structure and ground state.", "The magnetic order is undecided, since the lowest states are too close to rank with confidence.", "The gap depends on the order: in r²SCAN+U and on the same k-points, another state, with opposed spins and no net moment, has a gap that is 0.21 eV wider."]}, "run_times": {"this_property": ["r²SCAN+U single point, 13 runs (9 atoms, 96 k-points, spin-polarised): 17 to 34 s each on 4 vCPUs (AMD EPYC), summing to 6.4 min.", "r²SCAN+U single point, 34 runs (18 atoms, 48 k-points, spin-polarised): 10 to 24 s each on 16 vCPUs (AMD EPYC), summing to 10 min.", "PBEsol+U single point (9 atoms, 81 k-points, spin-polarised): 9 s on 4 vCPUs (AMD EPYC).", "PBEsol+U relaxation (9 atoms, 81 k-points, spin-polarised, 7 steps): 21 s on 4 vCPUs (AMD EPYC).", "PBEsol+U relaxation (9 atoms, 7×7×7 k-mesh, spin-polarised, 2 steps): 9 s on 16 vCPUs (AMD EPYC).", "PBEsol+U single point with band energies, 3 runs (9 atoms, 7×7×7 k-mesh, spin-polarised): from 21 s (bands at 22 k-points) to 29 s (bands at 69 k-points) on 4 vCPUs (AMD EPYC), summing to 73 s.", "PBEsol+U DFPT permittivity and Born charges with their ground state (9 atoms, 81 k-points, further k-points of its own for the field's response, spin-polarised): 29 s on 16 vCPUs (AMD EPYC).", "phonopy, phonon spectrum and thermal properties from given force constants (9 atoms): 3 s on 4 vCPUs (AMD EPYC).", "phonopy, phonon density of states from given force constants (9 atoms): 2 s on 4 vCPUs (AMD EPYC).", "phonopy, phonon dispersion from given force constants (9 atoms): 2 s on 4 vCPUs (AMD EPYC).", "Together these used 3.5 vCPU-hours."]}}